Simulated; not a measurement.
{"formula": "BaWO4", "space_group": "I4_1/a", "property": "how the gap and the moments change with volume and pressure", "method": {"name": "a calculation under pressure, starting from the crystal as relaxed in r²SCAN+D3", "program": "our DFT code", "run_in": "r²SCAN+D3", "as_run": ["Our DFT code calculated the response to pressure, in r²SCAN+D3."], "in_general": "The crystal is held at 2% less and more volume, or 1% if its gap is narrow, with its shape and atoms relaxed, in the ground state's own method and magnetic order. The gap is that method's own, and not a hybrid's. No slope counts where the two sides differ widely, as when another band edge or spin state takes over. Our DFT code or VASP gives each cell's forces, stress, moments and levels. Our DFT code relaxes the atoms, and our own scripts do so for VASP, whose stress they correct for its cutoff. They also choose the cells and take differences."}, "notes": ["Our DFT code calculated the response to pressure, in r²SCAN+D3."], "values": {"gap's_slope_with_the_logarithm_of_the_volume_in_eV": 0.31, "gap's_slope_with_pressure_in_meV_per_GPa": -4.8, "least_direct_gap's_slope_with_the_logarithm_of_the_volume_in_eV": -0.21, "growth_of_the_moments_for_1%_more_volume_in_%": null, "bulk_modulus_under_hydrostatic_pressure_in_GPa": 65}, "structure": {"origin_choice": 2, "cell": {"a": 5.623, "c": 12.616}, "sites": [["Ba", "4a", 0, 0.25, 0.125], ["W", "4b", 0, 0.25, 0.625], ["O", "16f", 0.1267, 0.0196, 0.704]], "relaxed_in": "r²SCAN+D3", "starting_structure": "a calculated one from the Materials Project"}, "notes_on_the_results": {"notes": ["Under pressure: with 2% less and more volume (steps of 0.02 in ln V), and the shape and atoms relaxed, the pressure changes by +1.37 and −1.24 GPa, which is a bulk modulus of 65.1 GPa. Each 1% of volume changes a by 0.27% and c by 0.47%.", "The r²SCAN+D3 gap changes by −6 meV when squeezed and by +6 meV when stretched, so dE/d ln V is 0.31 eV and dE/dP is −4.8 meV per GPa.", "The least direct gap changes by +5 meV when squeezed and by −3 meV when stretched, so its dE/d ln V is −0.21 eV and its dE/dP is 3.3 meV per GPa."]}, "run_times": {"this_calculation": ["Our DFT code, r²SCAN+D3 relaxation in a fixed cell, 7 runs (12 atoms, 200 k-points): from 4 s (1 step) to 21 s (5 steps) on 16 vCPUs, summing to 94 s.", "Our DFT code, r²SCAN+D3 single point with band energies, 3 runs (12 atoms, 4×4×4 k-mesh): from 6 s (bands at 24 k-points) to 8 s (bands at 44 k-points) on 4 vCPUs (AMD EPYC), summing to 22 s.", "Together these used 27 vCPU-minutes."]}}